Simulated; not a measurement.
{"reaction": "InCl2(StBu) → InCl2(SH) + Me2C=CH2", "what": "Loss of an alkene from StBu in (tert-butanethiolato)dichloroindium, in the gas", "ligands": {"StBu": "tert-butanethiolato", "SH": "sulfanyl"}, "about": "Each species is calculated as one uncharged molecule in vacuum, in its lowest form found, whatever its form in a real solid, liquid or vapour. Molecules are chosen to fill series, and some have never been made.", "series": ["Loss of an alkene from StBu in MCl2(StBu), in the gas", "Loss of an alkene from X in InCl2X, in the gas"], "method": {"program": "The DFT code, in Gaussian basis sets, with all electrons and scalar relativity (X2C).", "structures": "Shapes, conformers and spins were searched with the learned potential OrbMol-v2. The lowest few of each spin were then relaxed in PBE0-D3(BJ), which also gave the harmonic vibrations. That used x2c-TZVPPall on C and H, and the energies' basis on other atoms.", "energies": "Single points on those structures, each with a search for lower electronic states, in x2c-TZVPPall (quadruple zeta from K on) with added diffuse functions, and with no counterpoise correction. Open shells are unrestricted, and so is a singlet where that lowers it. Each species has the spin that is lowest in ωB97M-V, which is the main method. ωB97M(2) is a double hybrid.", "CCSD(T)": "On restricted Hartree–Fock orbitals, in x2c-TZVPPall, plus MP2's change on going to x2c-QZVPPall with added diffuse functions. Hf to Hg instead have cc-pwCVTZ-PP and cc-pwCVQZ-PP, with core potentials. The valence is correlated, with any shells just under it, and the rest is frozen. It isn't extrapolated to a complete basis.", "thermal_terms": "An ideal gas at 1 bar, of rigid rotors with PBE0-D3(BJ)'s unscaled harmonic vibrations. The entropy of modes under about 100 cm⁻¹ is damped by Grimme's formula. Only one conformer counts, so entropies and free energies of floppy molecules are rough. All the methods share these terms, and the spin–orbit shift.", "charges_and_bond_orders": "Intrinsic charges and spin populations come from the DFT code's own form of intrinsic atomic orbitals, and bond orders are Wiberg–Mayer indices in similar orbitals.", "spin_orbit_coupling": "Its shift is that of self-consistent two-component PBE0, in a triple-zeta basis with spin–orbit core potentials on heavy atoms. A light degenerate radical has its first-order lowering instead, and a free F, Cl or Br atom has its hydride's shift plus that lowering (an atom's from the DFT code's built-in PBE atom)."}, "check_against_measurements": "This kind of step is unchecked, as the check had no such case. On 16 measured enthalpies of reductive elimination (of H2, CH4, SiH4 or a halogen, mostly from groups 13 and 14), ωB97M-V is off by a mean of 11 kJ/mol (3.7%), and passes the marks that were set beforehand.", "check_of_the_search": "Of 139 random reactions that were searched again, with 2.5 times the effort and other random starts, 0 of 263 species and 2 of 32 saddles came out over 4 kJ/mol lower. The largest fall in a barrier was 41 kJ/mol (13%). The reaction enthalpies moved by a mean of 0.1 kJ/mol (0.04%). That leaves out 1 whose repeat hadn't ended.", "products_less_reactants": {"enthalpy_at_298_K_kJ_per_mol": {"ωB97M-V": 76.4, "PBE0-D3(BJ)": 85.5, "r²SCAN-D4": 77.6, "ωB97M(2)": 80.9, "CCSD(T)": 79.1}, "agreement": "The 5 values agree on its sign. They span 9 kJ/mol, or 12% of ωB97M-V's.", "its_parts_kJ_per_mol": {"ωB97M-V electronic energy": 91.7, "spin–orbit shift": 0.0, "PBE0-D3(BJ) zero-point energy": -17.2, "heating to 298 K": 1.9}, "PBE0-D3(BJ)_entropy_at_298_K_J_per_mol_K": 191, "ωB97M-V_Gibbs_energy_at_1_bar_kJ_per_mol": {"298 K": 20, "500 K": -21, "700 K": -61}, "D3(BJ)_dispersion's_part_of_PBE0's_value_kJ_per_mol": 19.5}, "barrier": {"path": "One step, in the reactant's spin, in which a hydrogen moves from the alkyl group's second carbon to the ligand's donor atom, whose bond to that group breaks. No other mechanism was searched, and one may be faster.", "search": "It's the lowest found in 24 tries with the learned potential OrbMol-v2, refined in PBE0-D3(BJ). It was followed downhill to both sides in PBE0-D3(BJ) too.", "check_against_measurements": "This kind of step is unchecked, as the check had no such case. A check on 9 measured activation energies (of β-hydride elimination from alkyls of B, Al and Ga, and of the decay of SiH4, Si2H6 and GeH4) missed its marks, as only 5 gave a saddle in PBE0. With ωB97M-V added for such saddles, 9 of the same cases give one, and ωB97M-V is off by a mean of 10 kJ/mol (6.3%), and most on Si2H6, whose saddle lies under its products. Its changes between like molecules are 83% off, and too few are clear for a verdict.", "from_the_separate_reactants_to_the_saddle_without_tunnelling": {"enthalpy_at_298_K_kJ_per_mol": {"ωB97M-V": 200.2, "PBE0-D3(BJ)": 191.9, "r²SCAN-D4": 175.7, "ωB97M(2)": 209.0, "CCSD(T)": 213.8}, "agreement": "The 5 values agree on its sign. They span 38 kJ/mol, or 19% of ωB97M-V's.", "its_parts_kJ_per_mol": {"ωB97M-V electronic energy": 214.9, "spin–orbit shift": 0.0, "PBE0-D3(BJ) zero-point energy": -16.8, "heating to 298 K": 2.0}, "PBE0-D3(BJ)_entropy_at_298_K_J_per_mol_K": 26, "ωB97M-V_Gibbs_energy_at_1_bar_kJ_per_mol": {"298 K": 192, "500 K": 188, "700 K": 184}, "D3(BJ)_dispersion's_part_of_PBE0's_value_kJ_per_mol": 1.8}, "saddle_in_PBE0-D3(BJ)": {"imaginary_wavenumber_cm⁻¹": 703, "breaking": [{"bond": "C–H", "length_Å": 1.165, "order": 0.67}, {"bond": "S–C", "length_Å": 3.057, "order": 0.15}], "forming": [{"bond": "S–H", "length_Å": 2.158, "order": 0.14}], "moving_hydrogen's_intrinsic_charge_e": 0.26, "centre's_intrinsic_charge_e": 0.81, "atoms_Å": "In 0.000 0.000 0.000; Cl -0.997 1.754 1.153; Cl -1.608 -1.767 -0.079; C 1.057 -2.955 -2.569; C 1.909 -3.359 -1.505; C 3.363 -3.373 -1.709; C 1.344 -3.840 -0.244; S 2.033 -0.350 -0.984; H 0.009 -3.222 -2.476; H 1.480 -3.030 -3.569; H 1.150 -1.831 -2.281; H 3.670 -2.674 -2.484; H 3.609 -4.386 -2.064; H 3.913 -3.197 -0.788; H 2.021 -3.715 0.598; H 1.172 -4.919 -0.391; H 0.365 -3.399 -0.047"}}, "rates": {"method": "Transition-state theory for this one path, with no tunnelling or recrossing. It's capped where the step or its reverse would outrun the collisions of hard spheres 5 Å across. It's the forward rate alone, in the high-pressure limit, so a small molecule at a reactor's pressure can be far slower, and a surface far faster. The rates aren't checked against measurements, and an error of 10 kJ/mol changes one 8-fold at 300 °C. The methods share their entropies, whose error can be tenfold too, and isn't in the spread.", "200 °C": {"log10_of_the_rate_per_s": {"ωB97M-V": -7.8, "PBE0-D3(BJ)": -6.9, "r²SCAN-D4": -5.1, "ωB97M(2)": -8.8, "CCSD(T)": -9.3}, "spread_across_methods_in_powers_of_ten": 4.2, "in_ωB97M-V": {"set_by": "the saddle", "ΔH_kJ_per_mol": 200, "log10_of_the_prefactor_of_exp(−ΔH/RT)_per_s": 14.3}}, "300 °C": {"log10_of_the_rate_per_s": {"ωB97M-V": -3.9, "PBE0-D3(BJ)": -3.1, "r²SCAN-D4": -1.7, "ωB97M(2)": -4.7, "CCSD(T)": -5.1}, "spread_across_methods_in_powers_of_ten": 3.5, "in_ωB97M-V": {"set_by": "the saddle", "ΔH_kJ_per_mol": 200, "log10_of_the_prefactor_of_exp(−ΔH/RT)_per_s": 14.3}}, "400 °C": {"log10_of_the_rate_per_s": {"ωB97M-V": -1.1, "PBE0-D3(BJ)": -0.5, "r²SCAN-D4": 0.8, "ωB97M(2)": -1.8, "CCSD(T)": -2.2}, "spread_across_methods_in_powers_of_ten": 3.0, "in_ωB97M-V": {"set_by": "the saddle", "ΔH_kJ_per_mol": 200, "log10_of_the_prefactor_of_exp(−ΔH/RT)_per_s": 14.4}}}, "species": [{"species": "InCl2(StBu)", "name": "(tert-butanethiolato)dichloroindium", "formula": "C4H9Cl2InS", "spin": "singlet", "starts_relaxed": {"by the learned potential": 32, "by DFT, until clearly higher": 1}, "in_PBE0-D3(BJ)": {"bonds_to_the_centre": [{"ligand": "Cl", "count": 2, "distances_Å": {"In–Cl": 2.313}, "bond_order": 0.91, "relaxed_force_constant_N_per_m": 216, "ligand's_intrinsic_charge_e": -0.36}, {"ligand": "StBu", "count": 1, "distances_Å": {"In–S": 2.347}, "bond_order": 1.08, "relaxed_force_constant_N_per_m": 202, "ligand's_intrinsic_charge_e": -0.13}], "angles_degrees": {"Cl–In–Cl": [113], "Cl–In–S": [120, 126]}, "centre's_charge_e": {"intrinsic": 0.87, "Bader": 1.47}, "dipole_moment_D": 3.84, "highest_filled_level_eV": -7.55, "orbital_gap_eV": 5.37, "zero_point_energy_kJ_per_mol": 330.5, "entropy_at_298_K_J_per_mol_K": 460, "strongest_harmonic_infrared_bands_[cm⁻¹,km/mol]": [[373, 69], [1183, 72], [1397, 31], [3049, 28], [3139, 30]], "atoms_Å": "In 0.000 0.000 0.000; Cl -0.882 2.081 0.490; Cl 0.723 -1.164 1.876; C 0.919 -2.901 -3.572; C 0.869 -2.446 -2.117; C 2.273 -2.363 -1.542; C -0.005 -3.383 -1.300; S 0.102 -0.756 -2.219; H 1.361 -3.900 -3.618; H 1.529 -2.230 -4.178; H -0.080 -2.950 -4.007; H 2.888 -1.661 -2.106; H 2.745 -3.348 -1.590; H 2.261 -2.057 -0.494; H 0.409 -4.395 -1.342; H -1.022 -3.412 -1.690; H -0.038 -3.087 -0.250"}}, {"species": "InCl2(SH)", "name": "dichloro(sulfanyl)indium", "formula": "HCl2InS", "spin": "singlet", "starts_relaxed": {"by the learned potential": 24, "by DFT, until clearly higher": 3}, "in_PBE0-D3(BJ)": {"bonds_to_the_centre": [{"ligand": "Cl", "count": 2, "distances_Å": {"In–Cl": 2.305}, "bond_order": 0.91, "relaxed_force_constant_N_per_m": 223, "ligand's_intrinsic_charge_e": -0.36}, {"ligand": "SH", "count": 1, "distances_Å": {"In–S": 2.355}, "bond_order": 1.05, "relaxed_force_constant_N_per_m": 203, "ligand's_intrinsic_charge_e": -0.2}], "angles_degrees": {"Cl–In–Cl": [117], "Cl–In–S": [121, 122]}, "centre's_charge_e": {"intrinsic": 0.93, "Bader": 1.5}, "dipole_moment_D": 1.69, "highest_filled_level_eV": -8.3, "orbital_gap_eV": 5.78, "zero_point_energy_kJ_per_mol": 30.0, "entropy_at_298_K_J_per_mol_K": 361, "strongest_harmonic_infrared_bands_[cm⁻¹,km/mol]": [[240, 10], [338, 1], [386, 126], [702, 4], [2701, 5]], "atoms_Å": "In 0.000 0.000 0.000; Cl 0.766 -1.979 -0.900; Cl 1.453 1.796 -0.024; S -2.168 0.191 0.902; H -1.971 1.483 1.217"}}, {"species": "Me2C=CH2", "name": "isobutene", "formula": "C4H8", "smiles": "C=C(C)C", "spin": "singlet"}], "run_times": ["search over shapes, conformers and spins, with the learned potential OrbMol-v2, 3 runs (5 to 17 atoms): 18 to 101 s each on 4 vCPUs (AMD EPYC, Intel Xeon).", "PBE0-D3(BJ) relaxations and vibrations, in the DFT code (17 atoms): 222 s on 8 vCPUs (AMD EPYC).", "single points in four functionals, with PBE0's charges and bond orders, in the DFT code, 2 runs (17 atoms): 176 to 319 s each on 8 vCPUs (AMD EPYC).", "PBE0-D3(BJ) relaxations and vibrations, in the DFT code, 2 runs (5 to 12 atoms): 16 to 314 s each on 4 vCPUs (AMD EPYC).", "single points in four functionals, with PBE0's charges and bond orders, in the DFT code, 2 runs (5 to 12 atoms): 53 to 55 s each on 4 vCPUs (AMD EPYC).", "PBE0 single points without and with spin–orbit coupling, in the DFT code, 2 runs (17 atoms): 22 to 33 s each on 8 vCPUs (AMD EPYC).", "CCSD(T) in a triple-zeta basis, and MP2 in a quadruple-zeta one, in the DFT code, 2 runs (17 atoms): 203 to 338 s each on 32 vCPUs (AMD EPYC, Intel Xeon).", "PBE0 single points without and with spin–orbit coupling, in the DFT code, 2 runs (5 to 12 atoms): 4 to 9 s each on 4 vCPUs (AMD EPYC).", "CCSD(T) in a triple-zeta basis, and MP2 in a quadruple-zeta one, in the DFT code, 2 runs (5 to 12 atoms): 16 to 25 s each on 8 vCPUs (AMD EPYC).", "search for the saddle point, with the learned potential OrbMol-v2 (17 atoms): 285 s on 4 vCPUs (AMD EPYC).", "PBE0-D3(BJ) saddle search and vibrations, in the DFT code (17 atoms): 780 s on 8 vCPUs (AMD EPYC)."]}